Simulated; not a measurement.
{"material": "Ir(001) on NiSi₂(110) (fluorite structure)", "family": "metal films on ceramics with which they would react", "design": {"metal": "Ir(001)", "substrate": "NiSi2(110)"}, "interface": "Ir(001) on NiSi₂(110) (fluorite structure)", "metal_structure": "fcc", "model": "A clean film on a clean face, at 0 K. It is strained to a common cell with at least six of its atoms to a layer, and never to a smaller one or a multiple of that, even where the two lattices match, so it usually meets the face at many different sites. The work of adhesion is the work to part them, or twice the metal's surface energy if that is less. The contact angle follows from it by the Young–Dupré equation.", "method": "r²SCAN+rVV10 with PAW at 450 eV, in the DFT code. The learned potential PET-MAD searched for the face's reconstruction and the film's placing, and DFT relaxed the lowest that it found, with the ceramic's lower half held and the film's outer layers rigid. There is no dipole correction. Each material's crystal and surface energy, and an insulator's band edges, were calculated once beforehand, and aren't among this design's timed runs.", "check_against_measurements": {"summary": "This method failed its check. On 45 pairs that would react, changes in the work of adhesion were 1.3 J/m² from those of liquid drops, mostly read at second hand, where 0.45 was allowed and predicting none gives 0.94. Under half of the large changes had the right sign. The drops' works were divided by 0.78, for temperature. A real drop lies on the products of its reaction, while this film lies on the unreacted crystal. The angle was not scored, and the height and any barrier are unchecked.", "properties": {}}, "work_of_adhesion_J_per_m2": 4.82, "work_to_part_J_per_m2": 4.82, "work_to_part_before_sides_relax_J_per_m2": 5.19, "work_to_part_by_PET_MAD_J_per_m2": 3.97, "given_back_as_sides_relax_J_per_m2": {"film": 0.15, "ceramic": 0.23}, "contact_angle_degrees": 69, "metal_surface_energy_J_per_m2": 3.55, "ceramic_surface_energy_mean_of_both_faces_J_per_m2": 1.48, "first_layer_above_highest_ceramic_atom_angstrom": 1.93, "first_layer_to_nearest_ceramic_atom": {"Ir–Ni": {"least_angstrom": 2.59, "mean_angstrom": 2.74, "film_atoms": 14, "film_atoms_near_the_least": 12, "near_means_within_angstrom": 0.35}, "Ir–Si": {"least_angstrom": 2.27, "mean_angstrom": 2.35, "film_atoms": 14, "film_atoms_near_the_least": 14, "near_means_within_angstrom": 0.35}}, "in_the_top_angstrom_of_a_cell_of_the_bare_face": "2 Si and 1 Ni", "area_angstrom2": 102.2, "film_principal_strains": [0.0015, -0.0085], "angle_as_laid_between_film_shortest_in_plane_bond_and_face_shortest_repeat_degrees": 0.0, "k_mesh": [5, 2, 1], "crystals": ["NiSi₂ is indexed in Fm-3m, with a = 5.376 Å, as DFT relaxed it. It started from the Crystallography Open Database's entry 1537763, which PET-MAD relaxed first."], "structure_relaxed_by_PET_MAD": {"cell_angstrom": [[0.0, 5.376, 0.0], [-19.008, 0.0, 0.0], [0.0, 0.0, 26.493]], "elements": ["Ni", "Ni", "Ni", "Ni", "Ni", "Si", "Si", "Si", "Si", "Si", "Si", "Si", "Si", "Si", "Si", "Ni", "Ni", "Ni", "Ni", "Ni", "Si", "Si", "Si", "Si", "Si", "Si", "Si", "Si", "Si", "Si", "Ni", "Ni", "Ni", "Ni", "Ni", "Si", "Si", "Si", "Si", "Si", "Si", "Si", "Si", "Si", "Si", "Ni", "Ni", "Ni", "Ni", "Ni", "Si", "Si", "Si", "Si", "Si", "Si", "Si", "Si", "Si", "Si", "Ni", "Ni", "Ni", "Ni", "Ni", "Si", "Si", "Si", "Si", "Si", "Si", "Si", "Si", "Si", "Si", "Ir", "Ir", "Ir", "Ir", "Ir", "Ir", "Ir", "Ir", "Ir", "Ir", "Ir", "Ir", "Ir", "Ir", "Ir", "Ir", "Ir", "Ir", "Ir", "Ir", "Ir", "Ir", "Ir", "Ir", "Ir", "Ir", "Ir", "Ir", "Ir", "Ir", "Ir", "Ir", "Ir", "Ir", "Ir", "Ir", "Ir", "Ir", "Ir", "Ir", "Ir", "Ir", "Ir", "Ir", "Ir", "Ir", "Ir", "Ir", "Ir", "Ir", "Ir", "Ir", "Ir", "Ir", "Ir", "Ir"], "positions_angstrom": [[-13.308, 2.687, 5.594], [-9.506, 2.687, 5.594], [-5.705, 2.687, 5.594], [-1.903, 2.687, 5.594], [-17.11, 2.687, 5.594], [-15.209, 1.258, 5.5], [-11.407, 1.258, 5.5], [-7.606, 1.258, 5.5], [-3.804, 1.258, 5.5], [-0.002, 1.258, 5.5], [-15.209, 4.116, 5.5], [-11.407, 4.116, 5.5], [-7.606, 4.116, 5.5], [-3.804, 4.116, 5.5], [-0.002, 4.116, 5.5], [-15.205, 5.376, 7.509], [-11.404, 5.376, 7.509], [-7.602, 5.376, 7.509], [-3.801, 5.376, 7.509], [-19.007, 5.376, 7.509], [-13.305, 4.031, 7.402], [-9.504, 4.031, 7.402], [-5.702, 4.031, 7.402], [-1.9, 4.031, 7.402], [-17.107, 4.031, 7.402], [-13.305, 1.345, 7.402], [-9.504, 1.345, 7.402], [-5.702, 1.345, 7.402], [-1.901, 1.345, 7.402], [-17.107, 1.345, 7.402], [-13.305, 2.688, 9.35], [-9.504, 2.688, 9.35], [-5.702, 2.688, 9.35], [-1.901, 2.688, 9.35], [-17.107, 2.688, 9.35], [-15.206, 1.344, 9.35], [-11.405, 1.344, 9.35], [-7.603, 1.344, 9.35], [-3.802, 1.344, 9.35], [0.0, 1.344, 9.35], [-15.206, 4.032, 9.35], [-11.405, 4.032, 9.35], [-7.603, 4.032, 9.35], [-3.802, 4.032, 9.35], [0.0, 4.032, 9.35], [-15.191, 5.376, 11.288], [-11.405, 5.376, 11.24], [-7.62, 5.376, 11.29], [-3.791, 5.377, 11.287], [-0.01, 5.376, 11.284], [-13.317, 4.029, 11.247], [-9.494, 4.026, 11.256], [-5.714, 4.071, 11.164], [-1.901, 4.003, 11.331], [-17.094, 4.068, 11.168], [-13.316, 1.346, 11.247], [-9.493, 1.349, 11.256], [-5.714, 1.304, 11.165], [-1.9, 1.372, 11.332], [-17.093, 1.306, 11.168], [-13.328, 2.688, 13.074], [-9.489, 2.689, 13.094], [-5.748, 2.688, 12.883], [-1.898, 2.69, 13.261], [-17.055, 2.687, 12.891], [-15.263, 1.314, 13.216], [-11.411, 1.388, 13.041], [-7.536, 1.317, 13.214], [-3.945, 1.363, 13.152], [-18.87, 1.37, 13.139], [-15.263, 4.06, 13.216], [-11.411, 3.986, 13.039], [-7.534, 4.059, 13.216], [-3.946, 4.014, 13.153], [-18.863, 4.012, 13.144], [-22.218, 4.044, 15.309], [-19.557, 4.046, 15.312], [-16.852, 4.053, 15.083], [-14.089, 4.041, 15.238], [-11.379, 4.049, 15.307], [-8.676, 4.043, 15.25], [-24.926, 4.053, 15.073], [-22.218, 6.714, 15.308], [-19.557, 6.714, 15.308], [-16.849, 6.707, 15.088], [-14.088, 6.714, 15.238], [-11.38, 6.709, 15.307], [-8.677, 6.716, 15.249], [-24.926, 6.703, 15.074], [-23.63, 5.379, 17.11], [-20.89, 5.38, 17.201], [-18.15, 5.38, 17.113], [-15.487, 5.379, 17.099], [-12.76, 5.379, 17.155], [-10.011, 5.38, 17.16], [-7.281, 5.38, 17.1], [-23.624, 2.691, 17.142], [-20.889, 2.691, 17.193], [-18.157, 2.692, 17.144], [-15.473, 2.691, 17.124], [-12.748, 2.691, 17.167], [-10.025, 2.691, 17.17], [-7.296, 2.692, 17.126], [-22.247, 4.036, 19.076], [-19.531, 4.036, 19.076], [-16.816, 4.036, 19.076], [-14.1, 4.036, 19.076], [-11.385, 4.036, 19.076], [-8.67, 4.036, 19.076], [-24.962, 4.036, 19.076], [-22.247, 6.725, 19.076], [-19.531, 6.725, 19.076], [-16.816, 6.725, 19.076], [-14.1, 6.725, 19.076], [-11.385, 6.725, 19.076], [-8.67, 6.725, 19.076], [-24.962, 6.725, 19.076], [-23.604, 5.38, 20.993], [-20.889, 5.38, 20.993], [-18.173, 5.38, 20.993], [-15.458, 5.38, 20.993], [-12.743, 5.38, 20.993], [-10.027, 5.38, 20.993], [-7.312, 5.38, 20.993], [-23.604, 2.692, 20.993], [-20.889, 2.692, 20.993], [-18.173, 2.692, 20.993], [-15.458, 2.692, 20.993], [-12.743, 2.692, 20.993], [-10.027, 2.692, 20.993], [-7.312, 2.692, 20.993]]}, "structure_relaxed_by_DFT": {"cell_angstrom": [[0.0, 5.376, 0.0], [-19.008, 0.0, 0.0], [0.0, 0.0, 26.493]], "elements": ["Ni", "Ni", "Ni", "Ni", "Ni", "Si", "Si", "Si", "Si", "Si", "Si", "Si", "Si", "Si", "Si", "Ni", "Ni", "Ni", "Ni", "Ni", "Si", "Si", "Si", "Si", "Si", "Si", "Si", "Si", "Si", "Si", "Ni", "Ni", "Ni", "Ni", "Ni", "Si", "Si", "Si", "Si", "Si", "Si", "Si", "Si", "Si", "Si", "Ni", "Ni", "Ni", "Ni", "Ni", "Si", "Si", "Si", "Si", "Si", "Si", "Si", "Si", "Si", "Si", "Ni", "Ni", "Ni", "Ni", "Ni", "Si", "Si", "Si", "Si", "Si", "Si", "Si", "Si", "Si", "Si", "Ir", "Ir", "Ir", "Ir", "Ir", "Ir", "Ir", "Ir", "Ir", "Ir", "Ir", "Ir", "Ir", "Ir", "Ir", "Ir", "Ir", "Ir", "Ir", "Ir", "Ir", "Ir", "Ir", "Ir", "Ir", "Ir", "Ir", "Ir", "Ir", "Ir", "Ir", "Ir", "Ir", "Ir", "Ir", "Ir", "Ir", "Ir", "Ir", "Ir", "Ir", "Ir", "Ir", "Ir", "Ir", "Ir", "Ir", "Ir", "Ir", "Ir", "Ir", "Ir", "Ir", "Ir", "Ir", "Ir"], "positions_angstrom": [[-13.308, 2.687, 5.594], [-9.506, 2.687, 5.594], [-5.705, 2.687, 5.594], [-1.903, 2.687, 5.594], [-17.11, 2.687, 5.594], [-15.209, 1.258, 5.5], [-11.407, 1.258, 5.5], [-7.606, 1.258, 5.5], [-3.804, 1.258, 5.5], [-0.002, 1.258, 5.5], [-15.209, 4.116, 5.5], [-11.407, 4.116, 5.5], [-7.606, 4.116, 5.5], [-3.804, 4.116, 5.5], [-0.002, 4.116, 5.5], [-15.205, 5.376, 7.509], [-11.404, 5.376, 7.509], [-7.602, 5.376, 7.509], [-3.801, 5.376, 7.509], [-19.007, 5.376, 7.509], [-13.305, 4.031, 7.402], [-9.504, 4.031, 7.402], [-5.702, 4.031, 7.402], [-1.9, 4.031, 7.402], [-17.107, 4.031, 7.402], [-13.305, 1.345, 7.402], [-9.504, 1.345, 7.402], [-5.702, 1.345, 7.402], [-1.901, 1.345, 7.402], [-17.107, 1.345, 7.402], [-13.305, 2.688, 9.35], [-9.504, 2.688, 9.35], [-5.702, 2.688, 9.35], [-1.901, 2.688, 9.35], [-17.107, 2.688, 9.35], [-15.206, 1.344, 9.35], [-11.405, 1.344, 9.35], [-7.603, 1.344, 9.35], [-3.802, 1.344, 9.35], [0.0, 1.344, 9.35], [-15.206, 4.032, 9.35], [-11.405, 4.032, 9.35], [-7.603, 4.032, 9.35], [-3.802, 4.032, 9.35], [0.0, 4.032, 9.35], [-15.188, 5.376, 11.29], [-11.406, 5.376, 11.227], [-7.628, 5.377, 11.294], [-3.794, 5.377, 11.296], [-0.006, 5.377, 11.291], [-13.326, 4.016, 11.252], [-9.49, 4.01, 11.269], [-5.723, 4.064, 11.168], [-1.901, 3.99, 11.349], [-17.086, 4.06, 11.171], [-13.326, 1.36, 11.252], [-9.49, 1.367, 11.269], [-5.723, 1.314, 11.168], [-1.901, 1.388, 11.349], [-17.085, 1.316, 11.171], [-13.31, 2.689, 13.102], [-9.524, 2.689, 13.143], [-5.754, 2.689, 12.896], [-1.896, 2.69, 13.305], [-17.054, 2.688, 12.905], [-15.258, 1.316, 13.222], [-11.421, 1.359, 13.022], [-7.544, 1.32, 13.221], [-3.957, 1.353, 13.163], [-18.859, 1.357, 13.15], [-15.257, 4.06, 13.221], [-11.421, 4.017, 13.022], [-7.545, 4.057, 13.22], [-3.958, 4.026, 13.164], [-18.857, 4.022, 13.15], [-22.209, 4.043, 15.32], [-19.564, 4.043, 15.32], [-16.85, 4.058, 15.102], [-14.087, 4.045, 15.262], [-11.375, 4.042, 15.294], [-8.671, 4.045, 15.275], [-24.924, 4.06, 15.091], [-22.21, 6.712, 15.32], [-19.564, 6.712, 15.32], [-16.85, 6.697, 15.104], [-14.087, 6.71, 15.262], [-11.375, 6.715, 15.294], [-8.671, 6.71, 15.275], [-24.924, 6.696, 15.092], [-23.614, 5.378, 17.127], [-20.886, 5.378, 17.215], [-18.158, 5.378, 17.128], [-15.474, 5.378, 17.109], [-12.738, 5.378, 17.162], [-10.022, 5.378, 17.171], [-7.286, 5.377, 17.113], [-23.613, 2.69, 17.138], [-20.885, 2.69, 17.188], [-18.158, 2.69, 17.139], [-15.471, 2.69, 17.112], [-12.738, 2.69, 17.156], [-10.023, 2.69, 17.16], [-7.289, 2.69, 17.116], [-22.243, 4.034, 19.073], [-19.527, 4.034, 19.073], [-16.812, 4.034, 19.073], [-14.097, 4.034, 19.073], [-11.381, 4.034, 19.073], [-8.666, 4.034, 19.073], [-24.958, 4.034, 19.073], [-22.243, 6.722, 19.073], [-19.527, 6.722, 19.073], [-16.812, 6.722, 19.073], [-14.097, 6.722, 19.073], [-11.381, 6.722, 19.073], [-8.666, 6.722, 19.073], [-24.958, 6.722, 19.073], [-23.6, 5.378, 20.99], [-20.885, 5.378, 20.99], [-18.17, 5.378, 20.99], [-15.454, 5.378, 20.99], [-12.739, 5.378, 20.99], [-10.023, 5.378, 20.99], [-7.308, 5.378, 20.99], [-23.6, 2.69, 20.99], [-20.885, 2.69, 20.99], [-18.17, 2.69, 20.99], [-15.454, 2.69, 20.99], [-12.739, 2.69, 20.99], [-10.023, 2.69, 20.99], [-7.308, 2.69, 20.99]]}, "notes_on_the_results": {"warnings": ["The ceramic itself would cleave for less than the work of adhesion, at 2.95 J/m².", "By PET-MAD's energies of known phases, these two would react, by 0.42 eV an atom. This is their contact before any new phase has grown."]}, "run_times": ["search of a film's placings with PET-MAD (131 atoms): 107 s on 16 vCPUs (AMD EPYC).", "r²SCAN+rVV10 relaxation of a slab, 5 runs (56 to 131 atoms): 64 to 499 s each on 16 vCPUs (Intel Xeon)."]}